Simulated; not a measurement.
{"formula": "Cu5Zn2Ge", "space_group": "I4/mmm", "property": "electric field gradients and quadrupole couplings", "method": {"name": "r²SCAN", "program": "dft", "known_error": "In our tests on 74 crystals, 83 quadrupole couplings of various elements lay typically 10% from the measured ones, and within 25% four times in five, though small ones can be far off."}, "notes": ["The gradients are for atoms at rest. Vzz is the tensor's principal value of largest size. A coupling is the size of eQVzz/h, for the isotope's tabulated quadrupole moment Q (Stone, IAEA, INDC(NDS)-0833, 2021). A site's number counts its element's sites in the structure's order."], "caution": "Some of these results are doubtful; see the notes after them.", "values": {"sites": {"Cu1": {"Vzz_1e21_V_per_m2": -1.76, "asymmetry": 0.0, "Vzz_axis": "along c", "isotope": "63Cu", "quadrupole_coupling_size_MHz": 9.36, "highest_NQR_line_MHz": 4.68}, "Cu2": {"Vzz_1e21_V_per_m2": -2.4, "asymmetry": 0.46, "Vzz_axis": "at right angles to c", "isotope": "63Cu", "quadrupole_coupling_size_MHz": 12.8, "highest_NQR_line_MHz": 6.61}, "Zn": {"Vzz_1e21_V_per_m2": -0.16, "asymmetry": 0.0, "isotope": "67Zn", "quadrupole_coupling_size_MHz": 0.479, "highest_NQR_line_MHz": 0.144}, "Ge": {"Vzz_1e21_V_per_m2": 2.03, "asymmetry": 0.0, "isotope": "73Ge", "quadrupole_coupling_size_MHz": 9.62, "highest_NQR_line_MHz": 1.6}}}, "structure": {"cell": {"a": 3.783, "c": 13.867}, "sites": [["Cu", "2a", 0, 0, 0], ["Cu", "8g", 0, 0.5, 0.1242], ["Zn", "4e", 0, 0, 0.2469], ["Ge", "2b", 0, 0, 0.5]], "relaxed_in": "r²SCAN", "starting_structure": "a calculated one from the Alexandria database"}, "ground_state": {"method": "r²SCAN", "program": "dft", "energy_above_hull_meV_per_atom": 38, "magnetic_order": "none"}, "notes_on_the_results": {"notes": ["By Löwdin's projections, Cu1's d orbitals hold 9.77 electrons, and dxy + dx²−y² − (dxz + dyz)/2 − dz² is −0.03, with z along the axis of Vzz; Cu2's d orbitals hold 9.78 electrons, and dxy + dx²−y² − (dxz + dyz)/2 − dz² is −0.03, with z along the axis of Vzz. These counts move charge from anions to cations, so they compare only between sites with like neighbours, and to about 0.03 electron. A positive imbalance makes Vzz more positive, but uneven p orbitals, which aren't counted, often outweigh it.", "At Zn and Ge, a coarser mesh of k-points may change the gradient by up to a quarter, or by 0.04 × 10²¹ V/m² where it is small."]}, "run_times": {"this_property": ["r²SCAN single point with electric field gradients (8 atoms, 4,096 k-points): 24 s on 16 vCPUs (AMD EPYC).", "r²SCAN single point with electric field gradients (8 atoms, 1,944 k-points): 38 s on 4 vCPUs (AMD EPYC).", "r²SCAN single point (8 atoms, 1,125 k-points): 29 s on 4 vCPUs (AMD EPYC).", "Together these used 11 vCPU-minutes."]}}